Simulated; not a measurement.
{"formula": "Ni3(PO4)2", "space_group": "P2_1/c", "property": "phonon spectrum", "method": {"name": "harmonic phonons by finite displacements in r²SCAN+U", "program": "The DFT code for the forces and phonopy 4.13 for the interpolation, with our own scripts for the force constants and sums", "known_error": "In our tests of r²SCAN on magnetic insulators, mostly with a U, the highest optical frequency at Γ, without any longitudinal shift, was typically 1% from the measured one and at worst 35% (17 crystals), and the entropy, which lacks the spins' part, up to 22% too low (4)."}, "notes": ["The force constants are from frozen waves at 12 distinct wavevectors, on a superlattice that is at least 11 Å across.", "Its magnetic state has less symmetry than its space group, as has any distortion that comes with it, which can split modes, and where it makes two kinds of one named point, the softer is listed.", "The LO–TO splitting is from Born charges and ε∞ found by perturbation theory with PBEsol+U, on the crystal as relaxed in PBEsol+U, with a U of 6.2 eV on Ni, so the longitudinal modes and the highest frequency are less sure than the rest.", "The optical frequencies at Γ are without the shift of the longitudinal modes.", "The sums over the modes are given whether or not the crystal survives to each temperature, and leave out anharmonicity, thermal expansion and the spins' part.", "The forces are those of its calculated ferrimagnetic order at 0 K.", "An instability between the calculated wavevectors could be missed, as could a weak one to a uniform strain.", "The Debye temperature is that of a Debye spectrum with the same mean frequency, and can lie far from the usual one, which rests on the sound waves.", "The dispersion's lines are in the reciprocal axes of the conventional cell, and run from Γ up to the wave that doubles the primitive cell. A point with * is interpolated, which is least sure for the lowest branches, and can make a real mode imaginary. At ζ = 0 the longitudinal modes have their shift for that direction.", "Wavevectors q are in the reciprocal axes of the conventional cell.", "The remaining notes are on the crystal's structure and ground state.", "In our tests on oxides of divalent Mn or Ni, the gap in r²SCAN with a U was mostly too narrow, by up to 1.8 eV.", "r²SCAN+U can choose the wrong magnetic order, or give one to a crystal that really has none."], "caution": "The crystal's structure or ground state is in some doubt; see the notes after the results.", "values": {"has_imaginary_modes": false, "highest_frequency_cm-1": 1156, "optical_frequencies_at_gamma_cm-1": [112, 117, 120, 137, 156, 165, 166, 167, 176, 187, 187, 202, 205, 210, 211, 212, 219, 220, 234, 247, 248, 270, 270, 278, 278, 293, 296, 296, 316, 318, 340, 344, 345, 346, 348, 353, 361, 363, 364, 411, 418, 446, 451, 488, 501, 510, 516, 526, 538, 547, 556, 573, 585, 603, 615, 617, 633, 635, 649, 864, 869, 879, 879, 961, 962, 964, 972, 1046, 1051, 1053, 1072, 1080, 1081, 1083, 1135], "highest_longitudinal_frequency_at_gamma_cm-1": 1155, "frequencies_at_zone_boundary_cm-1": {"q = (0, 0, 1/2)": [60, 60, 68, 68, 105, 105, 149, 149, 170, 170, 177, 177, 186, 186, 193, 193, 200, 200, 223, 223, 226, 226, 255, 255, 272, 272, 277, 277, 293, 293, 324, 324, 328, 328, 343, 343, 354, 354, 360, 360, 369, 369, 414, 414, 450, 450, 493, 493, 514, 514, 533, 533, 552, 552, 590, 590, 610, 610, 624, 624, 646, 646, 870, 870, 880, 880, 961, 961, 970, 970, 1049, 1049, 1075, 1075, 1083, 1083, 1134, 1134], "q = (1/2, 0, 0)": [81, 86, 105, 115, 128, 129, 137, 141, 154, 166, 168, 171, 185, 191, 193, 196, 214, 221, 228, 233, 244, 247, 249, 252, 264, 267, 271, 279, 283, 286, 301, 308, 322, 335, 339, 341, 343, 349, 350, 359, 366, 377, 415, 425, 448, 454, 506, 509, 510, 515, 522, 539, 547, 552, 574, 578, 608, 613, 630, 633, 636, 639, 861, 874, 894, 907, 960, 965, 979, 983, 1048, 1053, 1055, 1069, 1078, 1083, 1115, 1125], "q = (1/2, 0, 1/2)": [97, 97, 109, 109, 110, 110, 142, 142, 162, 162, 175, 175, 192, 192, 205, 205, 216, 216, 218, 218, 232, 232, 256, 256, 267, 267, 272, 272, 288, 288, 311, 311, 324, 324, 340, 340, 349, 349, 354, 354, 373, 373, 419, 419, 453, 453, 507, 507, 510, 510, 535, 535, 546, 546, 576, 576, 611, 611, 630, 630, 639, 639, 866, 866, 900, 900, 961, 961, 986, 986, 1043, 1043, 1067, 1067, 1082, 1082, 1120, 1120], "q = (0, 1/2, 1/2)": [115, 115, 124, 124, 137, 137, 141, 141, 156, 156, 176, 176, 187, 187, 200, 200, 215, 215, 227, 227, 236, 236, 244, 244, 249, 249, 268, 268, 285, 285, 289, 289, 316, 316, 335, 335, 346, 346, 352, 352, 362, 362, 438, 438, 463, 463, 509, 509, 511, 511, 549, 549, 550, 550, 576, 576, 588, 588, 632, 632, 649, 649, 868, 868, 878, 878, 969, 969, 970, 970, 1054, 1054, 1067, 1067, 1098, 1098, 1142, 1142], "q = (0, 1/2, 0)": [118, 118, 125, 125, 134, 134, 152, 152, 160, 160, 167, 167, 181, 182, 196, 196, 219, 220, 225, 225, 232, 232, 239, 240, 252, 252, 270, 271, 284, 284, 292, 293, 316, 316, 338, 338, 344, 345, 352, 353, 361, 361, 438, 438, 463, 463, 501, 501, 518, 518, 546, 546, 553, 553, 577, 577, 588, 588, 631, 631, 650, 650, 868, 868, 878, 878, 966, 967, 972, 972, 1053, 1053, 1066, 1067, 1104, 1104, 1139, 1139], "q = (1/2, 1/2, 1/2)": [122, 122, 143, 143, 148, 148, 160, 160, 166, 166, 176, 176, 195, 195, 203, 203, 204, 204, 218, 218, 234, 234, 241, 241, 251, 251, 255, 255, 282, 282, 297, 297, 318, 318, 327, 327, 348, 348, 350, 350, 366, 366, 445, 445, 454, 454, 518, 518, 532, 532, 536, 536, 543, 543, 573, 573, 589, 589, 627, 627, 643, 643, 871, 871, 888, 888, 970, 970, 978, 978, 1057, 1057, 1064, 1064, 1114, 1114, 1119, 1119], "q = (1/2, 1/2, 0)": [125, 125, 141, 141, 155, 156, 165, 165, 167, 167, 174, 174, 185, 186, 197, 197, 207, 208, 212, 212, 234, 234, 239, 240, 250, 251, 261, 261, 283, 284, 297, 297, 317, 317, 332, 332, 348, 348, 349, 349, 366, 366, 445, 445, 454, 454, 518, 518, 529, 529, 536, 536, 546, 546, 572, 572, 589, 589, 626, 626, 644, 644, 870, 870, 888, 888, 968, 968, 979, 979, 1051, 1052, 1073, 1074, 1106, 1106, 1123, 1123]}, "dispersion_cm-1": {"(ζ, 0, 0)": {"ζ = 0": [0, 0, 0, 112, 117, 120, 137, 156, 165, 167, 168, 176, 187, 187, 202, 205, 210, 211, 212, 219, 224, 234, 248, 262, 270, 270, 278, 278, 293, 296, 297, 316, 318, 340, 344, 345, 348, 351, 353, 363, 363, 380, 411, 418, 446, 451, 488, 501, 510, 526, 533, 542, 547, 556, 580, 585, 603, 615, 617, 635, 636, 649, 869, 879, 879, 900, 961, 963, 972, 978, 1046, 1053, 1064, 1072, 1081, 1083, 1111, 1135], "ζ = 1/4*": [51, 52, 87, 107, 118, 127, 147, 151, 154, 160, 170, 171, 185, 195, 202, 203, 206, 215, 224, 224, 231, 233, 256, 257, 269, 270, 273, 279, 285, 291, 302, 311, 319, 336, 342, 344, 346, 351, 352, 361, 364, 379, 413, 422, 447, 452, 494, 505, 513, 522, 524, 543, 548, 552, 579, 580, 605, 614, 622, 634, 636, 645, 863, 876, 890, 904, 960, 964, 978, 979, 1048, 1051, 1061, 1074, 1078, 1080, 1113, 1130], "ζ = 1/2": [81, 86, 105, 115, 128, 129, 137, 141, 154, 166, 168, 171, 185, 191, 193, 196, 214, 221, 228, 233, 244, 247, 249, 252, 264, 267, 271, 279, 283, 286, 301, 308, 322, 335, 339, 341, 343, 349, 350, 359, 366, 377, 415, 425, 448, 454, 506, 509, 510, 515, 522, 539, 547, 552, 574, 578, 608, 613, 630, 633, 636, 639, 861, 874, 894, 907, 960, 965, 979, 983, 1048, 1053, 1055, 1069, 1078, 1083, 1115, 1125]}, "(0, ζ, 0)": {"ζ = 0": [0, 0, 0, 112, 117, 120, 137, 156, 165, 166, 167, 177, 187, 187, 202, 206, 211, 211, 212, 220, 222, 234, 247, 248, 270, 270, 278, 278, 296, 296, 316, 316, 318, 340, 344, 345, 346, 348, 358, 361, 364, 384, 411, 418, 451, 453, 488, 501, 511, 516, 526, 538, 547, 556, 573, 586, 603, 617, 633, 635, 649, 653, 864, 869, 879, 881, 961, 962, 964, 979, 1046, 1051, 1053, 1080, 1081, 1083, 1133, 1155], "ζ = 1/4": [61, 75, 108, 124, 126, 127, 142, 151, 157, 168, 171, 174, 183, 196, 198, 200, 206, 218, 219, 223, 225, 234, 238, 252, 254, 269, 277, 280, 283, 289, 296, 306, 319, 322, 337, 342, 345, 351, 353, 357, 360, 376, 425, 430, 456, 459, 497, 503, 512, 517, 535, 544, 550, 552, 573, 578, 598, 601, 634, 636, 649, 653, 864, 872, 875, 881, 964, 965, 966, 977, 1050, 1051, 1057, 1077, 1086, 1110, 1123, 1155], "ζ = 1/2": [118, 118, 125, 125, 134, 134, 152, 152, 160, 160, 167, 167, 181, 182, 196, 196, 219, 220, 225, 225, 232, 232, 239, 240, 252, 252, 270, 271, 284, 284, 292, 293, 316, 316, 338, 338, 344, 345, 352, 353, 361, 361, 438, 438, 463, 463, 501, 501, 518, 518, 546, 546, 553, 553, 577, 577, 588, 588, 631, 631, 650, 650, 868, 868, 878, 878, 966, 967, 972, 972, 1053, 1053, 1066, 1067, 1104, 1104, 1139, 1139]}, "(0, 0, ζ)": {"ζ = 0": [0, 0, 0, 112, 117, 120, 137, 156, 165, 166, 167, 176, 187, 187, 202, 205, 210, 211, 212, 219, 220, 234, 247, 248, 270, 270, 278, 278, 293, 296, 316, 318, 330, 340, 344, 345, 348, 353, 359, 362, 363, 375, 411, 418, 446, 452, 488, 501, 510, 518, 526, 539, 547, 556, 585, 596, 603, 615, 617, 635, 639, 649, 869, 870, 879, 879, 961, 963, 965, 972, 1046, 1053, 1072, 1080, 1081, 1083, 1129, 1135], "ζ = 1/4*": [31, 34, 53, 90, 99, 133, 148, 152, 161, 166, 169, 176, 187, 187, 200, 201, 203, 206, 217, 219, 226, 231, 250, 253, 270, 272, 277, 278, 292, 295, 319, 320, 329, 336, 344, 344, 350, 356, 358, 361, 364, 373, 412, 416, 447, 451, 489, 498, 511, 517, 528, 537, 549, 554, 586, 594, 606, 612, 620, 630, 643, 648, 870, 870, 879, 879, 961, 962, 968, 972, 1047, 1052, 1073, 1078, 1082, 1083, 1131, 1135], "ζ = 1/2": [60, 60, 68, 68, 105, 105, 149, 149, 170, 170, 177, 177, 186, 186, 193, 193, 200, 200, 223, 223, 226, 226, 255, 255, 272, 272, 277, 277, 293, 293, 324, 324, 328, 328, 343, 343, 354, 354, 360, 360, 369, 369, 414, 414, 450, 450, 493, 493, 514, 514, 533, 533, 552, 552, 590, 590, 610, 610, 624, 624, 646, 646, 870, 870, 880, 880, 961, 961, 970, 970, 1049, 1049, 1075, 1075, 1083, 1083, 1134, 1134]}}, "density_of_states": {"bin_width_cm-1": 100, "percent_of_modes": [2, 18, 20, 14, 6, 14, 6, 0, 5, 5, 7, 3]}, "mean_frequency_cm-1": 473, "mean_frequency_by_element_cm-1": {"Ni": 216, "P": 636, "O": 529}, "debye_temperature_of_the_mean_frequency_K": 908, "widest_gap_cm-1": 208, "branch_groups": [{"branches": 42, "range_cm-1": [0, 387], "kinetic_energy_percent": {"O": 48, "Ni": 42, "P": 11}}, {"branches": 4, "range_cm-1": [411, 463], "kinetic_energy_percent": {"O": 90}}, {"branches": 8, "range_cm-1": [488, 556], "kinetic_energy_percent": {"O": 88, "P": 10}}, {"branches": 8, "range_cm-1": [571, 653], "kinetic_energy_percent": {"O": 80, "P": 18}}, {"branches": 4, "range_cm-1": [861, 908], "kinetic_energy_percent": {"O": 74, "P": 25}}, {"branches": 4, "range_cm-1": [960, 996], "kinetic_energy_percent": {"O": 85, "P": 15}}, {"branches": 8, "range_cm-1": [1043, 1156], "kinetic_energy_percent": {"O": 57, "P": 42}}], "zero_point_energy_meV_per_atom": 88.0, "vibrational_free_energy_meV_per_atom": {"50 K": 88, "100 K": 87, "200 K": 80, "298 K": 68, "600 K": -4, "1000 K": -150}, "vibrational_entropy_J_per_K_mol_atoms": {"50 K": 0.6, "100 K": 3.1, "200 K": 9.6, "298 K": 15.5, "600 K": 29.1, "1000 K": 40.8}, "isochoric_heat_capacity_J_per_K_mol_atoms": {"50 K": 1.7, "100 K": 6.1, "200 K": 12.8, "298 K": 16.6, "600 K": 21.8, "1000 K": 23.7}, "isochoric_specific_heat_at_298_K_J_per_g_K": 0.591, "mean_on_site_force_constant_N_per_m": {"Ni": 192, "P": 981, "O": 343}, "rms_displacement_along_one_axis_at_298_K_Å": {"Ni": 0.07, "P": 0.062, "O": 0.078}, "rms_displacement_along_one_axis_at_0_K_Å": {"Ni": 0.04, "P": 0.038, "O": 0.054}, "rms_displacement_by_axis_at_298_K_Å": {"Ni": {"a": 0.073, "b": 0.068, "c": 0.069}, "P": {"a": 0.065, "b": 0.058, "c": 0.062}, "O": {"a": 0.081, "b": 0.073, "c": 0.079}}}, "structure": {"cell": {"a": 5.833, "b": 4.705, "c": 10.119, "beta": 91.07}, "sites": [["Ni", "2a", 0, 0, 0], ["Ni", "4e", 0.2575, 0.0133, 0.7261], ["P", "4e", 0.249, 0.578, 0.9052], ["O", "4e", 0.0341, 0.7345, 0.838], ["O", "4e", 0.2325, 0.2452, 0.3986], ["O", "4e", 0.2437, 0.6922, 0.0478], ["O", "4e", 0.4489, 0.7003, 0.8269]], "relaxed_in": "r²SCAN+U (U = 2.4 eV on Ni)", "starting_structure": "a measured one from the Crystallography Open Database"}, "ground_state": {"method": "r²SCAN+U", "program": "dft", "energy_above_hull_meV_per_atom": 0, "magnetic_order": "ferrimagnetic", "kind_of_order_is_decided_in_this_method": false}, "notes_on_the_results": {"notes": ["The zone's boundary is listed only where a wave doubles the cell. The softest mode there has 50% of its kinetic energy on Ni, 33% on O and 16% on P.", "The remaining notes are on the crystal's structure and ground state.", "The magnetic order is undecided, since the lowest states are too close to rank with confidence.", "The gap depends on the order: in r²SCAN+U and on the same k-points, another state, with opposed spins and no net moment, has a gap that is 0.06 eV wider."]}, "run_times": {"this_property": ["r²SCAN+U single point (26 atoms, 32 k-points, spin-polarised): 65 s on 4 vCPUs (AMD EPYC).", "r²SCAN+U single point, 351 runs (spin-polarised): from 14 s (26 atoms, 32 k-points) to 2.3 min (52 atoms, 16 k-points) on 16 vCPUs, summing to 4.1 h.", "r²SCAN+U single point, 156 runs (104 atoms, spin-polarised): from 65 s to 1.9 min (both of those: 8 k-points) on 16 vCPUs (AMD EPYC), summing to 3.6 h.", "PBEsol+U single point, 2 runs (26 atoms, spin-polarised): 33 s (36 k-points) and 59 s (144 k-points) on 4 vCPUs.", "PBEsol+U relaxation (26 atoms, 36 k-points, spin-polarised, 5 steps): 14 s on 16 vCPUs (AMD EPYC).", "PBEsol+U single point with band energies, 3 runs (26 atoms, 144 k-points, spin-polarised): from 85 s (bands at 15 k-points) to 5.2 min (bands at 94 k-points) on 4 vCPUs (Intel Xeon), summing to 9.3 min.", "PBEsol+U DFPT permittivity and Born charges with their ground state (26 atoms, 36 k-points, 144-point k-mesh for the field's response in a reduced basis, spin-polarised): 2.4 min on one H100 GPU.", "phonopy, phonon spectrum and thermal properties from given force constants (26 atoms): 7 s on 4 vCPUs (AMD EPYC).", "phonopy, phonon density of states from given force constants (26 atoms): 4 s on 4 vCPUs (AMD EPYC).", "phonopy, phonon dispersion from given force constants (26 atoms): 2 s on 4 vCPUs (AMD EPYC).", "Together these used 124 vCPU-hours and 2.4 min of an H100."]}}